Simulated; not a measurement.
{"formula": "FrLiMgTe2", "space_group": "I-4m2", "property": "refractive index and optical absorption", "method": {"name": "r²SCAN+rVV10 by independent particles, moved to HSE06's gap, without excitons, local fields, phonons or spin–orbit coupling", "program": "dft", "known_error": "In our tests on 54 crystals with direct gaps over 1.2 eV, it missed the refractive index measured below the gap by 3% on average, while Abbe numbers were about a quarter too high, and absorption near the edge was often only half the measured."}, "notes": ["The onsets share the error of HSE06's gap. In our tests on 150 semiconductors to which it gave 1 to 4 eV, HSE06 missed the measured gap by 0.3 eV on average, and was up to about 1 eV too narrow in ionic ones.", "The remaining notes are on the crystal's structure and ground state.", "Nearly all the compounds of Fr from which the hull is built are copies of like elements' compounds, so a missing competing phase is likelier than usual.", "The gap in r²SCAN+rVV10 is typically 20 to 30% too narrow, by our tests.", "With spin–orbit coupling a gap in r²SCAN+rVV10 is usually too narrow, so it needn't be nearer the real one than the gap without."], "caution": "Some of these results are doubtful; see the notes after them.", "values": {"refractive_index_at_long_wavelengths": 2.22, "electronic_permittivity": 4.95, "refractive_index_at_589_nm": 2.36, "refractive_index_at_589_nm_by_polarisation": {"across c": 2.36, "along c": 2.35}, "birefringence_at_long_wavelengths": 0.015, "birefringence_at_589_nm": 0.017, "abbe_number": 12, "onset_of_direct_absorption_at_1_per_μm_eV": 3.21, "onset_above_band_gap_eV": 0.04, "onset_of_direct_absorption_at_10_per_μm_eV": 4.05, "direct_absorption_at_589_nm_per_μm": 0, "efficiency_of_an_ideal_solar_cell_0.5_μm_thick_by_direct_absorption_percent": 2.7}, "structure": {"cell": {"a": 4.639, "c": 15.756}, "sites": [["Fr", "2a", 0, 0, 0], ["Li", "2c", 0, 0.5, 0.25], ["Mg", "2d", 0, 0.5, 0.75], ["Te", "4e", 0, 0, 0.3508]], "relaxed_in": "r²SCAN+rVV10", "starting_structure": "a guess, made by putting other elements into another crystal's structure, with its cell estimated from like compounds, by learned potentials and a fit to DFT's volumes"}, "ground_state": {"method": "r²SCAN+rVV10", "program": "dft", "energy_above_hull_meV_per_atom": 0, "magnetic_order": "none"}, "notes_on_the_results": {"notes": ["Every transition is moved up by 0.21 eV, which makes the least direct gap 3.17 eV, as in HSE06. That is also its band gap, to within 0.02 eV.", "The transition across r²SCAN+rVV10's least direct gap, at Γ, is allowed: its Kane energy 2|p|²/m is 5.74 eV, as a mean over polarisations (8.6 across c and 0.00 along c). That is summed over the 2 transitions within about 0.03 eV of the lowest. Another strong transition lies only 0.03 eV higher, and isn't counted.", "The polarisations' onsets lie close together: their spread, from where one reaches 1 per μm to where all do, is 0.02 eV.", "Up to 10 eV, the mean ε₂, smoothed by 0.1 eV, has a peak of 11 at 5.0 eV.", "Sunlight (AM1.5G) offers 1.2 mA/cm² above the band gap of 3.16 eV, of which a film 500 nm thick on a mirror, with no reflection at its front, absorbs 1.0. With only the radiative loss of a perfect absorber with that gap, a film's efficiency would be 2.7%.", "Spin–orbit coupling, which is left out, narrows the least direct gap by 0.31 eV, and may move the onsets by as much. A solar cell's efficiency could be far from this one."]}, "run_times": {"this_property": ["HSE06 single point with band energies (5 atoms, 75 k-points, bands at 4 k-points): 18 s on 16 vCPUs (Intel Xeon).", "r²SCAN+rVV10 single point with independent-particle optics, 2 runs (5 atoms, 100 k-points): 31 s (1 k-point for the optics, 13 empty bands) and 2.0 min (30 empty bands, k·p interpolation between the k-points) on 4 vCPUs (Intel Xeon).", "Together these used 15 vCPU-minutes."]}}